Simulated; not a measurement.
{"formula": "CaIrCuSi2", "space_group": "I-4m2", "property": "Bader charges", "method": {"name": "r²SCAN, with Bader's analysis of the density", "program": "our DFT code", "known_error": "In our tests on over 100 crystals, our DFT code's and VASP's mean charges of an element differed by 0.01 e in the median, and by about 0.3 e at most, in perchlorates, where our DFT code's match a calculation with all the electrons."}, "notes": ["A Bader charge is not an oxidation state: in a salt it's usually smaller, and in an alloy it also counts how the atoms share the space.", "Our own script averages the atoms' charges, and gives any maximum of the density on a bond between two like atoms of a non-metal or metalloid to those atoms.", "Electrons between the atoms, as in an electride, count as an atom's unless the density has a maximum there.", "The values leave out spin–orbit coupling."], "values": {"mean_charges_e": {"Ca": 1.4, "Ir": -1.85, "Cu": -0.13, "Si": 0.29}, "mean_basin_volumes_Å3": {"Ca": 12.7, "Ir": 24.6, "Cu": 13.8, "Si": 15.5}}, "structure": {"cell": {"a": 4.058, "c": 9.963}, "sites": [["Ca", "2a", 0, 0, 0], ["Ir", "2c", 0, 0.5, 0.25], ["Cu", "2d", 0, 0.5, 0.75], ["Si", "4e", 0, 0, 0.3765]], "relaxed_in": "r²SCAN", "starting_structure": "a calculated one from the Alexandria database"}, "ground_state": {"method": "r²SCAN", "program": "our DFT code", "energy_above_hull_meV_per_atom": 68, "magnetic_order": "none"}, "run_times": {"this_property": ["Our DFT code, r²SCAN single point with Bader charges (5 atoms, 1,125 k-points): 31 s on 4 vCPUs (AMD EPYC)."]}}